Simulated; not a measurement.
{"formula": "Y3Al3Si", "space_group": "Imm2", "property": "plasma frequency and Fermi velocity", "method": {"name": "r²SCAN", "program": "The DFT code and BoltzTraP2 26.3.1", "known_error": "In our tests on 28 metals, its plasma frequencies missed the measured ones by 13% in the median and were mostly too high, most of all in the magnets Fe and FeSn, at 1.7 and 2.6 times the measured."}, "notes": ["BoltzTraP2 interpolated the bands from 795 irreducible k-points. The sums over the Fermi surface are at 300 K, without spin–orbit coupling. The plasma frequency is Drude's, unscreened. All electrons are taken to have one mean free path λ, which isn't calculated. Correlations that make electrons heavier are left out.", "These are the figures of the magnetic order that is given, and can change much with that order."], "structure": {"cell": {"a": 4.166, "b": 4.207, "c": 18.487}, "sites": [["Y", "2a", 0, 0, 0], ["Y", "2a", 0, 0, 0.3713], ["Y", "2b", 0, 0.5, 0.6807], ["Al", "2a", 0, 0, 0.5429], ["Al", "2a", 0, 0, 0.8258], ["Al", "2b", 0, 0.5, 0.2481], ["Si", "2b", 0, 0.5, 0.1175]], "relaxed_in": "r²SCAN", "starting_structure": "a calculated one from the Alexandria database"}, "values": {"plasma_frequency_eV": 2.76, "rms_fermi_velocity_1e5_m_per_s": 3.92, "resistivity_times_mean_free_path_1e-16_ohm_m2": 26.1, "lowest_plasma_frequency_eV": 1.59, "highest_plasma_frequency_eV": 3.48, "resistivity_times_mean_free_path_along_best_axis_1e-16_ohm_m2": 17.2, "resistivity_times_mean_free_path_along_worst_axis_1e-16_ohm_m2": 68.6}, "ground_state": {"method": "r²SCAN", "program": "dft", "energy_above_hull_meV_per_atom": 87, "magnetic_order": "antiferromagnetic"}, "notes_on_the_results": {"notes": ["The plasma frequency is 3.48 eV along a, 2.86 along b and 1.59 along c, with a root mean square of 2.76. On their own k-mesh, these sums have 0.44 states per eV and atom at the Fermi level.", "The resistivity times λ is 17.2 × 10⁻¹⁶ Ω m² along a, 23.5 along b and 68.6 along c, with a harmonic mean of 26.1.", "The remaining notes are on the crystal's structure and ground state.", "Each spin is spread over several atoms or lies between them. The spin density's absolute value adds up to 0.88 μB per formula unit, and the moments within atomic spheres, without their signs, to 0.29. The state that counts as parallel spins has a net moment of 0.76 μB per formula unit. DFT often gives a metal weak moments that the real one lacks, so this one's may not be real."]}, "run_times": {"this_property": ["r²SCAN single point with band energies, 2 runs (14 atoms, 288 k-points, spin-polarised): 2.9 min (bands at 126 k-points) and 3.5 min (bands at 60 k-points) on 4 vCPUs (Intel Xeon).", "r²SCAN single point with band energies, 5 runs (14 atoms, 288 k-points, spin-polarised): from 66 s (bands at 320 k-points) to 3.8 min (bands at 795 k-points) on 16 vCPUs (Intel Xeon), summing to 12 min.", "BoltzTraP2, band interpolation and Boltzmann transport, 4 runs (14 atoms, 20 bands): from 5 s (60 irreducible k-points) to 9 s (336 irreducible k-points) on 4 vCPUs (AMD EPYC), summing to 28 s.", "Together these used 3.7 vCPU-hours."]}}